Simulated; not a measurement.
{"formula": "RbTl3U2Se6", "space_group": "C2/m", "property": "altermagnetism and spin splitting", "method": {"name": "r²SCAN+rVV10", "program": "dft", "known_error": "Its classing of a given order agreed with a second analysis for all 137 antiferromagnets in our tests, so it is as sure as the calculated order and structure."}, "notes": ["The values leave out spin–orbit coupling.", "The remaining notes are on the crystal's structure and ground state.", "A partly filled 5f shell has several states in r²SCAN, and a calculation can end in one that is up to 0.1 eV per atom above the lowest, with another gap and another ranking of the magnetic orders.", "The moments on uranium are the spins alone, without the orbital moment, which opposes the spin and is usually as large or larger. The real moments on uranium, and their order, may be quite different, or they may vanish.", "r²SCAN puts the filled 5f levels of uranium too high and the empty ones too low, so the real gap may be much wider than r²SCAN's.", "The ground state's band edges weren't searched for again with spin–orbit coupling, so its gap with that may be too wide. The ground state's two gaps alone don't show whether spin–orbit coupling has inverted the bands.", "With spin–orbit coupling a gap in r²SCAN+rVV10 is usually too narrow, unless the bands are inverted, so it needn't be nearer the real one than the gap without.", "r²SCAN+rVV10 can choose the wrong magnetic order, or give one to a crystal that really has none."], "structure": {"cell": {"a": 19.649, "b": 4.311, "c": 9.114, "beta": 102.77}, "sites": [["Rb", "2a", 0, 0, 0], ["Tl", "2c", 0, 0, 0.5], ["Tl", "4i", 0.3432, 0, 0.168], ["U", "4i", 0.3258, 0, 0.666], ["Se", "4i", 0.1765, 0, 0.5587], ["Se", "4i", 0.1833, 0, 0.1298], ["Se", "4i", 0.4642, 0, 0.7225]], "relaxed_in": "r²SCAN+rVV10", "starting_structure": "a calculated one from the Alexandria database"}, "values": {"is_altermagnet": false, "largest_spin_moment_within_a_sphere_μB": 1.97}, "ground_state": {"method": "r²SCAN+rVV10", "program": "dft", "energy_above_hull_meV_per_atom": 40, "magnetic_order": "antiferromagnetic"}, "notes_on_the_results": {"notes": ["In the calculated order, spins are parallel out to 7.66 Å, and opposed in all of the U–U pairs at 8.07 Å and in all at 8.09 Å. The real crystal's pattern can be another.", "It isn't an altermagnet, since a translation takes one spin's atoms to the other's, which makes the two spins' bands the same at every k-point. None of the orders that were searched is one."]}}